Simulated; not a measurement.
{"formula": "Sc5Sn", "space_group": "Cmmm", "property": "electric field gradients and quadrupole couplings", "method": {"name": "r²SCAN", "program": "dft", "known_error": "In our tests on 74 crystals, none a known magnet or with a U, 83 quadrupole couplings lay typically 10% from the measured ones, but small ones can be far off, and in four salts with nearly degenerate d orbitals Fe's Mössbauer splittings were mostly 1.6 to 3 times too large."}, "notes": ["The gradients are for atoms at rest. Vzz is the tensor's principal value of largest size. A coupling is the size of eQVzz/h, for the isotope's tabulated quadrupole moment Q (Stone, IAEA, INDC(NDS)-0833, 2021). A site's number counts its element's sites in the structure's order.", "Spin–orbit coupling is left out, which can move the gradients at and beside Sn. In our tests it moved some heavy elements' by next to nothing, and Bi's in Bi₂Se₃ by over half.", "The gradients are those of the magnetic state, whose order, uneven filling of the orbitals or slight distortion can give a site a gradient or an asymmetry that the structure's symmetry forbids. Where it makes a site's atoms differ, the largest is given. An NQR line leaves out the hyperfine field of that order, which would split it.", "The remaining notes are on the crystal's structure and ground state.", "r²SCAN can give a metal moments that are too large, or that the real one lacks, and can choose the wrong order."], "caution": "Some of these results are doubtful; see the notes after them.", "structure": {"cell": {"a": 4.477, "b": 14.162, "c": 4.481}, "sites": [["Sc", "2a", 0, 0, 0], ["Sc", "4i", 0, 0.3328, 0], ["Sc", "4j", 0, 0.1602, 0.5], ["Sn", "2c", 0.5, 0, 0.5]], "relaxed_in": "r²SCAN", "starting_structure": "a calculated one from the Alexandria database"}, "values": {"sites": {"Sc1": {"Vzz_1e21_V_per_m2": -2.74, "asymmetry": 0.04, "Vzz_axis": "along b", "isotope": "45Sc", "quadrupole_coupling_size_MHz": 14.6, "highest_NQR_line_MHz": 3.12}, "Sc2": {"Vzz_1e21_V_per_m2": 1.16, "asymmetry": 0.33, "Vzz_axis": "along c", "isotope": "45Sc", "quadrupole_coupling_size_MHz": 6.17, "highest_NQR_line_MHz": 1.31}, "Sc3": {"Vzz_1e21_V_per_m2": 1.4, "asymmetry": 0.23, "Vzz_axis": "along a", "isotope": "45Sc", "quadrupole_coupling_size_MHz": 7.44, "highest_NQR_line_MHz": 1.59}, "Sn": {"Vzz_1e21_V_per_m2": 2.79, "asymmetry": 0.83}}}, "ground_state": {"method": "r²SCAN", "program": "dft", "energy_above_hull_meV_per_atom": 39, "magnetic_order": "ferromagnetic", "kind_of_order_is_decided_in_this_method": false}, "notes_on_the_results": {"notes": ["At Sn, a coarser mesh of k-points may change the gradient by up to a quarter, or by 0.04 × 10²¹ V/m² where it is small.", "Where the asymmetry is near 1, Vzz's sign and axis say little.", "The remaining notes are on the crystal's structure and ground state.", "The magnetic order is undecided, since the lowest states are too close to rank with confidence."]}, "run_times": {"this_property": ["r²SCAN single point with electric field gradients, 2 runs (6 atoms, spin-polarised): 34 s (1,344 k-points) and 69 s (2,808 k-points) on 16 vCPUs (AMD EPYC)."]}}